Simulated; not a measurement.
{"formula": "KAgO", "space_group": "I4/mmm", "property": "point defect", "of": {"defect": "Ba on K's site"}, "method": {"name": "HSE06 supercell at one k-point, with the atoms held where r²SCAN left them after a search in PBEsol, and corrected for its size", "program": "VASP 6.6.1, with our DFT code for the band gap and the permittivities, and pydefect 0.10.1 for the correction"}, "notes": ["Charges from +1 to −1 were calculated, in a supercell of 48 atoms whose images lie 10.9 Å apart. There, at one mean-value k-point, away from Γ, VASP relaxed ten defect structures with PBEsol, and then, with r²SCAN, the best at each charge that the defect held. A relaxation stops, often at its first step in the second functional, once it is predicted to gain under 4 meV more in the first or 8 meV in the second, and that gain is counted. One that runs out of steps may have up to 50 meV left. The size correction (after Kumagai and Oba) uses a static permittivity of 5.0 to 6.3 by axis.", "Only the nearest neighbours are listed, so longer bonds may be left out.", "The remaining notes are on the crystal's structure and ground state.", "r²SCAN puts Cu's and Ag's filled d levels too high, so such a compound's gap is typically 0.8 to 1.5 eV too narrow, and can close."], "caution": "Some of these results are doubtful; see the notes after them.", "structure": {"cell": {"a": 9.837, "c": 5.447}, "sites": [["K", "8i", 0.3213, 0, 0], ["Ag", "8h", 0.3513, 0.3513, 0], ["O", "8j", 0.2049, 0.5, 0]], "relaxed_in": "r²SCAN", "starting_structure": "a measured one from the Crystallography Open Database"}, "values": {"host_band_gap_eV": 2.94, "stable_charges": [1, 0], "further_charges_may_be_stable": true, "transition_levels": [{"charges": "+1/0", "above_valence_band_eV": null, "below_conduction_band_eV": null}]}, "ground_state": {"method": "r²SCAN", "program": "our DFT code", "energy_above_hull_meV_per_atom": 0, "magnetic_order": "none"}, "notes_on_the_results": {"notes": ["VASP then ran HSE06 on two of the defect's structures and on the perfect cell, with the atoms held. Those are the states that were stable in r²SCAN or might become so, and the hybrid hasn't tested any other charge. The valence-band top is the perfect cell's highest level, moved by r²SCAN's step from its k-point to the true top, and the gap of 2.9 eV is HSE06's by our DFT code.", "A carrier is widely spread in the hybrid. In so small a cell its exchange with itself and the size correction then make its level too deep, so that isn't settled.", "As the Fermi level rises through the gap, the defect's charge goes from +1 to 0. (+1/0) isn't settled, and came out 2.68 eV above the valence-band top and 0.26 eV below the conduction-band bottom. No negative state was found to be stable in the gap.", "Counting from the valence-band top, the study from r²SCAN's energies, in the same gap, has (+1/0) at 2.89 eV.", "At a charge of +1, it has 4 O at 2.57 to 2.68 Å, where K had 4 O at 2.67 to 2.74 Å. At a charge of 0, with one unpaired electron, it has 4 O at 2.59 to 2.69 Å, where K had 4 O at 2.67 to 2.74 Å.", "At a charge of 0 a carrier has a wide orbital, which in so small a cell gains up to 0.12 eV too much by exchange with itself, so it may be bound that much less.", "At a charge of −1 the extra electrons spread widely from each of the search's usual starting structures that settled in PBEsol, whose conduction band lies too low. So four distorted starting structures were relaxed again at a k-point where that band lies 0.26 eV higher. None gave a settled structure with those electrons localised in the gap. A DX centre isn't ruled out.", "HSE06 often makes so wide a gap too narrow, by a few tenths of an eV or, in the widest, by over 2 eV, so levels may lie further from one edge or both than is given, and one just inside the true gap may be missed."], "on_the_method": {"known_error": "Twenty donors' levels were 0.13 eV from measured ones on average, but the eight deeper than 0.1 eV were 0.3 off and the worst 1.2."}}, "run_times": {"this_property": ["Our DFT code, r²SCAN single point (12 atoms, 45 k-points): 5 s on 4 vCPUs (Intel Xeon).", "Our DFT code, HSE06 single point with band energies (12 atoms, 45 k-points, bands at 2 k-points): 47 s on 16 vCPUs (Intel Xeon).", "Our DFT code, r²SCAN single point with band energies (12 atoms, 81 k-points, bands at 4 k-points): 7 s on 4 vCPUs (Intel Xeon).", "Our DFT code, r²SCAN DFPT Γ-point phonons, permittivity and Born charges with their ground state (12 atoms, 81 k-points, further k-points of its own for the field's response): 36 s on 16 vCPUs (AMD EPYC).", "pydefect, finite-size charge corrections, 10 runs: 2 to 3 s each on 4 vCPUs (Intel Xeon), summing to 22 s.", "Its runs, timed or not, include those on the perfect crystal, and the semilocal search for the defect's structures."]}}